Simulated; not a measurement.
{"material": "amorphous SiO₂/largely crystalline HfO₂ with an oxide layer of 75% Tc and 25% Nb", "family": "dipole layers between amorphous silica and largely crystalline hafnia", "design": {"dopant": "Nb", "codopant": "Tc", "share": 75}, "added_cations_1e14_per_cm2": {"Nb": 1.81, "Tc": 5.44}, "method": "Learned potentials made this structure. NEP89 quenched the two films, and PET-MAD relaxed them, and then, with every mass set to 25 u, melted the middle of the stack at 5000 K, held it at 3200 K for 4.5 ps, cooled it to 1400 K in 9 ps and then to 100 K, and relaxed it. r²SCAN at 500 eV (PAW, Γ point, dipole correction) then relaxed it for up to 12 steps, towards 0.12 eV/Å. Atoms tagged 0 stayed where the potentials put them, and those tagged 2 moved as one body. The undoped stacks' and crystalline oxides' values were calculated beforehand in the DFT code, with the same PAW files. A threshold shift is the vacuum step of a blank, which is the same stack with a layer of HfO₂, less this stack's. In trials with Tc alone, no chain of bonds joined the silica to the hafnia in 8 of 11 cells. The shift of such a cell is that of two separate faces with the oxide between them, and not of a bonded gate stack.", "check_against_measurements": "This method missed its check: for six elements, differences between mean shifts were 0.32 V off, where 0.25 was allowed and predicting no change gives 0.44. That supports a large change's direction, and not its size. The other quantities are unchecked. No measured shift was compared for Nb. No measured shift was compared for Tc.", "limits": "There is no silicon channel, gate metal or fixed charge, and the layer was put at the interface by hand. The potentials have no explicit long-range electrostatics. PET-MAD's energies favour large dipoles more than r²SCAN's do, so it probably exaggerates differences between layers. The slab's free faces can set its gap. The melt's height is fixed by an assumed volume for each oxide, which the added thickness mostly repeats.", "note": "This is one small glass. Its step scatters from glass to glass by 0.6 to 1.2 V, depending on the layer, so only the mean of many is a prediction. A state's shares are as the DFT code divides it among the atoms, and another division would give other shares.", "zero_of_the_shifts": "The blank only adds HfO₂ to HfO₂, which should shift nothing, yet its vacuum step lies 0.26 ± 0.05 V from that of the stack with no layer, for an unknown cause. So the zero of these shifts is unsure by about that much, and those from the blank were mostly more negative than the measured ones.", "r2SCAN": {"vacuum_step_hafnia_less_silica_eV": -1.87, "slab_gap_eV": 1.514, "highest_filled_state_shares": {"Si": 0.0, "O": 0.95, "Hf": 0.04, "Tc": 0.0, "Nb": 0.01}, "lowest_empty_state_shares": {"Si": 0.0, "O": 0.48, "Hf": 0.02, "Tc": 0.5, "Nb": 0.0}, "threshold_shift_V": 0.269, "largest_force_left_eV_per_angstrom": 0.116, "dopants": {"Nb": {"effective_coordination_number": 4.53, "oxygen_bond_angstrom": 1.92, "share_of_its_oxygens_on_Si": 0.0, "share_of_its_oxygens_on_Hf": 0.9}, "Tc": {"effective_coordination_number": 3.84, "oxygen_bond_angstrom": 1.715, "share_of_its_oxygens_on_Si": 0.0, "share_of_its_oxygens_on_Hf": 0.26}}, "Si_O_Si_bridges": 48, "oxygens_on_one_Si": 0, "O_O_bonds": 0}, "structure_from_the_learned_potentials": {"cell_angstrom": [10.5, 10.5, 32.0], "elements": "Si Si Si Si O Si O O O O O O O O Si O Si O O O O Si Si O Si O Si Si O Si O Si O O Si O O Si Si O Si O O O Si O Si O O O O O O O O Si O O O Si O O O O O O Si O O O Si O O O O Hf Hf Hf O O Hf O Hf O Hf O O Hf O O Hf Hf O O Hf Hf O O Hf Hf O O O O Hf O O Hf O Hf O O Hf O O O O O O O Hf O O O O Hf Hf O O O O O Hf Hf O O O O O O O O Hf Hf O O O O O O O O O Tc Nb O O O Tc O O O O O Tc O O O O Nb O Tc O O O Tc Tc O", "tags": "1011010101001010100110011001000000101001000111001101111100101101010111101222222221111221111221211111112211122121212122121112112122111222121222221111111111111111111111111111111111", "positions_angstrom": [[5.176, 10.051, 11.898], [0.029, 0.477, 6.369], [3.925, 2.104, 11.727], [1.384, 1.156, 10.049], [0.359, 4.674, 5.729], [9.274, 2.522, 11.135], [9.82, 3.483, 7.752], [8.633, 1.206, 11.844], [0.684, 6.24, 7.939], [6.781, 9.765, 11.975], [0.181, 1.954, 5.717], [3.672, 9.9, 8.021], [10.269, 7.62, 10.134], [10.15, 7.222, 5.74], [4.452, 3.952, 9.637], [7.643, 7.976, 5.818], [10.288, 6.213, 9.286], [6.54, 6.491, 7.616], [8.519, 3.264, 5.449], [4.834, 10.237, 10.313], [1.444, 8.169, 12.216], [5.299, 6.483, 8.628], [2.772, 0.63, 7.419], [4.171, 5.735, 18.9], [8.29, 10.138, 11.5], [7.267, 3.893, 7.671], [9.726, 9.904, 8.89], [2.89, 4.776, 11.908], [4.418, 3.445, 8.12], [9.18, 8.419, 6.245], [9.658, 9.838, 5.569], [4.358, 3.107, 6.55], [4.987, 6.878, 5.538], [2.139, 1.494, 8.647], [10.5, 5.005, 11.942], [1.559, 10.446, 6.577], [4.182, 8.843, 12.428], [0.732, 6.16, 6.309], [6.57, 6.749, 6.028], [5.294, 7.994, 9.175], [3.713, 6.039, 6.2], [9.44, 8.628, 7.864], [3.912, 6.239, 7.804], [4.884, 2.66, 10.515], [4.157, 9.127, 9.365], [3.382, 6.338, 12.068], [8.556, 4.02, 8.626], [9.779, 0.637, 7.813], [4.747, 0.979, 12.558], [9.931, 6.454, 12.438], [2.232, 6.563, 5.808], [0.212, 2.168, 10.481], [5.428, 5.275, 9.705], [9.379, 9.093, 12.158], [8.339, 3.11, 9.94], [10.395, 7.882, 11.767], [7.074, 5.351, 5.378], [8.817, 5.601, 8.949], [9.491, 3.758, 12.184], [9.993, 3.36, 6.14], [0.363, 5.141, 10.356], [2.548, 1.348, 11.19], [3.708, 4.437, 5.852], [0.614, 10.199, 9.787], [3.584, 1.677, 6.461], [1.432, 4.695, 12.604], [7.146, 3.866, 6.046], [3.037, 4.444, 10.301], [2.981, 8.328, 10.171], [8.457, 9.992, 9.882], [3.0, 7.909, 11.757], [5.812, 2.971, 5.816], [6.562, 0.121, 14.514], [0.762, 6.604, 26.569], [7.765, 6.604, 26.562], [4.265, 10.485, 25.092], [6.014, 2.649, 26.192], [7.764, 10.487, 25.093], [6.014, 4.12, 24.8], [9.517, 6.648, 24.607], [9.514, 2.649, 26.199], [9.674, 5.431, 21.001], [4.358, 9.384, 21.38], [7.8, 0.371, 22.896], [0.774, 4.028, 21.168], [6.016, 6.648, 24.606], [9.515, 4.12, 24.808], [7.495, 8.47, 20.268], [2.359, 2.627, 20.806], [4.209, 5.444, 23.048], [9.662, 6.735, 22.472], [7.765, 5.235, 25.089], [7.76, 3.797, 26.62], [0.742, 2.703, 22.694], [0.765, 5.237, 25.095], [2.601, 6.564, 22.456], [0.595, 0.826, 18.046], [7.332, 5.627, 16.384], [0.595, 9.489, 21.267], [2.495, 1.438, 22.449], [7.788, 5.697, 22.962], [9.195, 8.439, 21.41], [2.511, 1.4, 24.61], [2.513, 9.373, 24.808], [6.346, 1.268, 19.133], [0.657, 0.182, 22.963], [8.251, 2.199, 18.379], [0.762, 10.487, 25.095], [6.016, 1.397, 24.609], [7.745, 4.395, 21.123], [2.511, 6.651, 24.611], [4.66, 2.85, 19.267], [4.264, 5.236, 25.091], [8.69, 0.406, 16.215], [4.266, 6.602, 26.565], [6.284, 8.572, 21.873], [9.514, 9.371, 24.803], [4.265, 3.794, 26.618], [4.276, 0.202, 22.991], [6.015, 9.369, 24.802], [6.199, 1.601, 22.436], [0.966, 7.863, 22.388], [0.384, 6.097, 18.255], [0.764, 1.354, 26.57], [5.654, 4.775, 21.23], [5.891, 6.591, 22.451], [2.514, 2.649, 26.195], [0.807, 5.411, 22.935], [7.763, 9.046, 26.62], [0.761, 9.047, 26.62], [7.773, 2.992, 22.827], [5.253, 8.509, 19.434], [9.392, 1.676, 22.539], [2.513, 7.899, 26.196], [4.265, 9.044, 26.619], [0.765, 3.797, 26.622], [2.787, 2.197, 16.782], [7.765, 1.354, 26.569], [5.464, 0.48, 20.778], [4.264, 1.352, 26.564], [2.514, 4.122, 24.806], [9.514, 1.4, 24.613], [6.015, 7.898, 26.192], [9.513, 7.898, 26.193], [3.408, 0.146, 18.506], [6.485, 3.106, 16.806], [10.442, 8.202, 16.568], [8.607, 7.65, 18.584], [9.274, 3.739, 16.533], [3.644, 3.48, 12.593], [2.477, 10.29, 21.162], [6.848, 2.525, 20.647], [5.061, 7.407, 17.035], [3.9, 7.409, 18.867], [4.081, 3.748, 20.702], [7.604, 10.264, 19.412], [9.385, 2.981, 20.891], [2.56, 5.125, 20.934], [7.808, 4.047, 17.291], [4.335, 2.643, 22.288], [4.718, 5.057, 15.709], [5.815, 7.078, 14.325], [2.271, 10.126, 16.052], [2.692, 7.844, 17.785], [2.293, 0.7, 17.34], [7.188, 6.514, 20.73], [7.795, 4.624, 18.949], [3.073, 7.694, 20.457], [0.488, 3.367, 19.114], [9.927, 1.913, 19.167], [4.122, 7.88, 22.705], [7.146, 10.245, 16.044], [0.602, 8.742, 19.312], [10.024, 0.658, 20.687], [7.272, 8.545, 16.183], [10.296, 7.667, 18.146], [5.747, 6.366, 15.835], [6.01, 0.443, 17.24]]}, "structure_after_r2SCAN": {"cell_angstrom": [10.5, 10.5, 32.0], "elements": "Si Si Si Si O Si O O O O O O O O Si O Si O O O O Si Si O Si O Si Si O Si O Si O O Si O O Si Si O Si O O O Si O Si O O O O O O O O Si O O O Si O O O O O O Si O O O Si O O O O Hf Hf Hf O O Hf O Hf O Hf O O Hf O O Hf Hf O O Hf Hf O O Hf Hf O O O O Hf O O Hf O Hf O O Hf O O O O O O O Hf O O O O Hf Hf O O O O O Hf Hf O O O O O O O O Hf Hf O O O O O O O O O Tc Nb O O O Tc O O O O O Tc O O O O Nb O Tc O O O Tc Tc O", "tags": "1011010101001010100110011001000000101001000111001101111100101101010111101222222221111221111221211111112211122121212122121112112122111222121222221111111111111111111111111111111111", "positions_angstrom": [[5.178, 10.053, 11.899], [0.029, 0.477, 6.369], [3.919, 2.1, 11.721], [1.383, 1.154, 10.046], [0.359, 4.674, 5.729], [9.282, 2.526, 11.131], [9.82, 3.483, 7.752], [8.651, 1.206, 11.844], [0.684, 6.24, 7.939], [6.788, 9.793, 12.015], [0.181, 1.954, 5.717], [3.672, 9.9, 8.021], [10.273, 7.618, 10.13], [10.15, 7.222, 5.74], [4.454, 3.953, 9.632], [7.643, 7.976, 5.818], [10.289, 6.21, 9.282], [6.54, 6.491, 7.616], [8.519, 3.264, 5.449], [4.846, 10.233, 10.316], [1.446, 8.165, 12.212], [5.299, 6.483, 8.628], [2.772, 0.63, 7.419], [4.474, 5.844, 19.187], [8.296, 10.141, 11.504], [7.267, 3.893, 7.671], [9.726, 9.904, 8.89], [2.893, 4.776, 11.9], [4.418, 3.445, 8.12], [9.18, 8.419, 6.245], [9.658, 9.838, 5.569], [4.358, 3.107, 6.55], [4.987, 6.878, 5.538], [2.139, 1.494, 8.647], [10.506, 5.008, 11.938], [1.559, 10.446, 6.577], [4.189, 8.838, 12.429], [0.732, 6.16, 6.309], [6.57, 6.749, 6.028], [5.294, 7.993, 9.18], [3.713, 6.039, 6.2], [9.44, 8.628, 7.864], [3.912, 6.239, 7.804], [4.878, 2.659, 10.514], [4.163, 9.129, 9.363], [3.385, 6.339, 12.055], [8.556, 4.02, 8.626], [9.779, 0.637, 7.813], [4.744, 0.979, 12.561], [9.932, 6.454, 12.436], [2.232, 6.563, 5.808], [0.217, 2.175, 10.475], [5.43, 5.274, 9.706], [9.38, 9.088, 12.156], [8.339, 3.112, 9.944], [10.398, 7.88, 11.758], [7.074, 5.351, 5.378], [8.817, 5.601, 8.949], [9.503, 3.756, 12.188], [9.993, 3.36, 6.14], [0.367, 5.141, 10.355], [2.545, 1.339, 11.19], [3.708, 4.437, 5.852], [0.609, 10.2, 9.792], [3.584, 1.677, 6.461], [1.438, 4.704, 12.601], [7.146, 3.866, 6.046], [3.035, 4.443, 10.296], [2.983, 8.34, 10.172], [8.455, 9.992, 9.888], [3.002, 7.908, 11.752], [5.812, 2.971, 5.816], [6.645, 0.09, 14.831], [1.051, 6.564, 26.981], [8.054, 6.564, 26.974], [4.554, 10.445, 25.504], [6.303, 2.61, 26.604], [8.053, 10.447, 25.505], [6.303, 4.08, 25.211], [9.806, 6.609, 25.018], [9.802, 2.61, 26.611], [9.98, 5.426, 21.397], [4.634, 9.402, 21.764], [8.091, 0.341, 23.294], [1.058, 3.992, 21.568], [6.305, 6.608, 25.018], [9.804, 4.081, 25.22], [7.807, 8.504, 20.713], [2.662, 2.63, 21.24], [4.498, 5.394, 23.447], [9.951, 6.712, 22.875], [8.054, 5.195, 25.501], [8.049, 3.758, 27.031], [1.026, 2.672, 23.104], [1.054, 5.197, 25.507], [2.873, 6.498, 22.891], [0.812, 0.813, 18.433], [7.85, 5.844, 16.817], [0.891, 9.477, 21.675], [2.787, 1.426, 22.864], [8.087, 5.66, 23.373], [9.495, 8.446, 21.848], [2.8, 1.361, 25.021], [2.802, 9.333, 25.22], [6.652, 1.289, 19.547], [0.949, 0.138, 23.373], [8.506, 2.268, 18.751], [1.051, 10.448, 25.507], [6.305, 1.358, 25.021], [8.043, 4.39, 21.546], [2.8, 6.612, 25.023], [4.948, 2.887, 19.705], [4.553, 5.196, 25.502], [8.877, 0.726, 16.301], [4.555, 6.562, 26.977], [6.555, 8.58, 22.281], [9.802, 9.332, 25.215], [4.554, 3.755, 27.029], [4.556, 0.156, 23.392], [6.304, 9.33, 25.214], [6.496, 1.584, 22.855], [1.269, 7.818, 22.744], [0.647, 6.173, 18.458], [1.053, 1.315, 26.982], [5.969, 4.793, 21.628], [6.186, 6.588, 22.854], [2.803, 2.609, 26.607], [1.087, 5.368, 23.346], [8.052, 9.006, 27.032], [1.05, 9.007, 27.032], [8.055, 2.962, 23.257], [5.532, 8.554, 19.801], [9.678, 1.644, 22.955], [2.802, 7.86, 26.608], [4.554, 9.004, 27.031], [1.054, 3.758, 27.034], [2.902, 2.454, 17.352], [8.054, 1.315, 26.98], [5.748, 0.48, 21.18], [4.552, 1.313, 26.976], [2.803, 4.082, 25.218], [9.803, 1.361, 25.024], [6.304, 7.858, 26.604], [9.802, 7.859, 26.604], [3.649, 0.256, 18.836], [6.886, 3.342, 17.051], [10.666, 8.417, 16.972], [8.878, 7.69, 18.999], [9.676, 3.818, 17.013], [3.639, 3.476, 12.587], [2.762, 10.305, 21.556], [7.146, 2.524, 21.068], [5.484, 7.583, 17.373], [4.168, 7.503, 19.208], [4.378, 3.755, 21.15], [7.926, 10.31, 19.832], [9.664, 2.969, 21.321], [2.846, 5.134, 21.309], [8.19, 4.191, 17.685], [4.632, 2.621, 22.726], [5.348, 5.296, 15.935], [6.411, 7.406, 14.698], [2.552, 10.452, 16.323], [3.066, 7.946, 18.022], [2.512, 0.87, 17.723], [7.518, 6.544, 21.173], [8.088, 4.681, 19.359], [3.267, 7.746, 20.715], [0.749, 3.326, 19.526], [10.155, 1.898, 19.584], [4.384, 7.82, 22.996], [7.398, 10.42, 16.321], [0.9, 8.724, 19.7], [10.309, 0.642, 21.106], [7.692, 8.757, 16.621], [10.547, 7.742, 18.496], [6.297, 6.646, 16.178], [6.342, 0.63, 17.588]]}, "run_times": ["melt and quench of 2 cells with the learned potential PET-MAD, 64 runs (178 atoms): 2,289 to 5,426 s each on 4 vCPUs (AMD EPYC, Intel Xeon).", "r²SCAN relaxation, 127 runs (178 atoms): 216 to 880 s each on 16 vCPUs (AMD EPYC, Intel Xeon).", "HSE06 single point, 4 runs (178 atoms): 954 to 1,669 s each on 16 vCPUs (AMD EPYC, Intel Xeon)."]}